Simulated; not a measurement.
{"formula": "Ga2SeS", "space_group": "P-3m1", "property": "effective masses", "method": {"name": "r²SCAN+rVV10 without spin–orbit coupling or phonons, as the bare bands' conductivity masses, averaged over each edge's carriers at 300 K", "program": "The DFT code and BoltzTraP2 26.3.1", "known_error": "In our tests against HSE06 with spin–orbit coupling, r²SCAN's mean masses were 8% off for the electrons of 12 semiconductors and 13% off for the holes of nine, which were mostly too light."}, "notes": ["A carrier's mass is the harmonic mean over directions.", "The distance to the next band is the least at one k-point, among the states within 0.1 eV of the edge.", "The remaining notes are on the crystal's structure and ground state.", "The gap in r²SCAN+rVV10 is typically 20 to 30% too narrow, by our tests."], "values": {"electron_mass_mₑ": 0.53, "electron_masses_by_direction_mₑ": {"in the ab plane": 0.45, "along c": 0.8}, "electron_density_of_states_mass_mₑ": 2.0, "effective_density_of_conduction_states_at_300_K_per_cm3": 7e+19, "conduction_bottom_at": "M", "distance_to_the_next_conduction_band_eV": 0.08, "hole_mass_mₑ": 0.47, "hole_masses_by_direction_mₑ": {"in the ab plane": 2.1, "along c": 0.18}, "hole_density_of_states_mass_mₑ": 0.97, "effective_density_of_valence_states_at_300_K_per_cm3": 2.4e+19, "valence_top_at": "Γ", "distance_to_the_next_valence_band_eV": 0.78}, "structure": {"cell": {"a": 3.668, "c": 15.828}, "sites": [["Ga", "2d", "1/3", "2/3", 0.1655], ["Ga", "2d", "1/3", "2/3", 0.3193], ["Se", "2d", "1/3", "2/3", 0.6051], ["S", "2d", "1/3", "2/3", 0.8996]], "relaxed_in": "r²SCAN+rVV10", "starting_structure": "a calculated one from the Materials Project"}, "ground_state": {"method": "r²SCAN+rVV10", "program": "dft", "energy_above_hull_meV_per_atom": 11, "magnetic_order": "none"}, "run_times": {"this_property": ["r²SCAN+rVV10 single point with band energies (8 atoms, 72 k-points, bands at 38 k-points): 9 s on 4 vCPUs (AMD EPYC).", "r²SCAN+rVV10 single point with band energies, 5 runs (8 atoms, 72 k-points): from 8 s (bands at 251 k-points) to 11 s (bands at 320 k-points) on 16 vCPUs (AMD EPYC), summing to 47 s.", "BoltzTraP2, band interpolation and Boltzmann transport (8 atoms, 4 bands, 704 irreducible k-points): 35 s on 4 vCPUs (Intel Xeon).", "Together these used 15 vCPU-minutes."]}}